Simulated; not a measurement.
{"formula": "Ba2Pt6ZnP", "space_group": "R-3m", "property": "optical response and colour of a metal", "method": {"name": "r²SCAN", "program": "dft", "known_error": "In our tests on 21 metals, its reflectance near 633 nm missed the measured one by 4 percentage points in the median, but by 19 to 28 in copper, TiN and AuAl₂, and in an earlier test by 38 in VN."}, "notes": ["The spectrum is that of independent particles, without local fields or spin–orbit coupling. The free electrons' damping isn't calculated, but taken as 0.1 eV. The transitions between bands are smeared by 0.1 eV, and their lifetimes, which would smooth peaks and dips, are left out.", "A reflectance is a flat surface's at normal incidence, and the colour is that of its mirror reflection in daylight. They and ε are means over polarisations. The film is free-standing and has that mean ε, and the sunlight is AM1.5G. The sphere is far smaller than the wavelength, and a value for a range is a mean over photon energy.", "The lowest plasmon is taken as the first energy at which ε₁ rises through zero with an ε₂ under 2, or under 5 if that zero is sharp. The strongest peak of energy loss can lie far higher. Over 8 eV ε₁ often grazes zero, so the plasmon can be many eV wide, and another zero could have counted. Its energy hasn't been tested against measurement."], "structure": {"cell": {"a": 6.519, "c": 17.224}, "sites": [["Ba", "6c", 0, 0, 0.2916], ["Pt", "18h", 0.1371, 0.8629, 0.119], ["Zn", "3a", 0, 0, 0], ["P", "3b", 0, 0, 0.5]], "relaxed_in": "r²SCAN", "starting_structure": "a calculated one from the Alexandria database"}, "values": {"unscreened_plasma_energy_of_free_electrons_eV": 2.78, "least_unscreened_plasma_energy_over_polarisations_eV": 1.53, "polarisation_of_plasmon_and_onset": "across c", "lowest_plasmon_eV": 20.64, "interband_onset_eV": null, "reflectance_percent": {"450 nm": 51, "550 nm": 48, "633 nm": 48, "650 nm": 48}, "permittivity_at_633_nm": {"ε1": 6.5, "ε2": 17}, "interband_ε2": {"0.5 eV": 50, "0.75 eV": 46, "1 eV": 22, "1.25 eV": 15, "1.5 eV": 13, "2 eV": 17, "3 eV": 13, "5 eV": 5.6}, "colour_CIELAB": {"L*": 76, "a*": 0, "b*": -3, "C*": 3}, "sunlight_absorbed_by_an_opaque_piece_percent": 48, "daylight_through_a_10_nm_film_percent": 25, "width_of_hyperbolic_range_eV": 0.0, "absorption_of_a_small_sphere_in_water_um2_per_um3": {"400 to 700 nm": 14, "700 to 1350 nm": 5.7}, "mean_interband_ε2_from_800_to_2500_nm": 29}, "ground_state": {"method": "r²SCAN", "program": "dft", "energy_above_hull_meV_per_atom": 41, "magnetic_order": "none"}, "notes_on_the_results": {"notes": ["The free electrons' plasma energy is 2.78 eV (3.2 across c and 1.5 along c). The plasmon is given for light polarised across c, where the crystal conducts best. That polarisation's ε₁ first rises through zero at 0.46 eV, but with an ε₂ of 73 that is too damped to count as a plasmon. The lowest zero that is sharp, or has little loss, is the plasmon at 20.64 eV.", "Up to 8 eV, the mean ε₂ of the transitions between bands has a local peak of 19 at 2.4 eV. For light polarised across c, the ε₂ of the transitions between bands is already over 1 at 0.3 eV, the lowest energy that is looked at, so no onset is given. A clear window, in which it stays under 1 just above the plasmon, is looked for only where the plasmon lies under 5 eV.", "At 633 nm, depending on the polarisation, it reflects 50% across c and 43% along c, a contrast of 7 points.", "The absorption of a small sphere of it in water has no strong, clear peak between 0.5 and 5 eV, but rises to 66 μm² per μm³ by 5 eV. The sphere's plasmon needs ε₁ near −3.5 and a small ε₂.", "From 2.41 eV to 3.78 eV, ε₁ is negative for one polarisation and positive for another, and that is the widest of several such stretches. But to count as hyperbolic it has to be larger in size than ε₂ in both, and no such range is 0.05 eV wide. Within that stretch it comes nearest at 2.88 eV, where ε is −5.0 + 14i across c and 5.6 + 16i along c."]}, "run_times": {"this_property": ["r²SCAN single point with independent-particle optics (10 atoms, 7×7×7 k-mesh, 175 bands, k·p interpolation between the k-points): 2.2 min on 4 vCPUs (AMD EPYC)."]}}